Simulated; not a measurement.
{"formula": "Rb3NbF8", "space_group": "P6_3mc", "property": "refractive index and optical absorption", "method": {"name": "r²SCAN by independent particles, moved to HSE06's gap, without excitons, local fields, phonons or spin–orbit coupling", "program": "dft", "known_error": "In our tests on 54 crystals with direct gaps over 1.2 eV, it missed the refractive index measured below the gap by 3% on average, while Abbe numbers were about a quarter too high, and absorption near the edge was often only half the measured."}, "notes": ["The onsets share the error of HSE06's gap. We have no test on such crystals, and in our tests on other compounds of early transition metals HSE06 was usually wider than the measured gap, mostly an edge of absorption, by 0.4 to 1.0 eV.", "The remaining notes are on the crystal's structure and ground state.", "The gap of a halide in r²SCAN is typically 25 to 35% too narrow, by our tests."], "structure": {"cell": {"a": 8.542, "c": 6.551}, "sites": [["Rb", "6c", 0.1566, 0.8434, 0], ["Nb", "2b", "1/3", "2/3", 0.4961], ["F", "2a", 0, 0, 0.255], ["F", "2b", "1/3", "2/3", 0.7958], ["F", "6c", 0.2056, 0.7944, 0.5707], ["F", "6c", 0.4343, 0.5657, 0.2998]], "relaxed_in": "r²SCAN", "starting_structure": "a guess, made by putting other elements into another crystal's structure, and relaxing or resizing it with learned potentials"}, "values": {"refractive_index_at_long_wavelengths": 1.51, "electronic_permittivity": 2.27, "refractive_index_at_589_nm": 1.52, "birefringence_at_long_wavelengths": 0.008, "birefringence_at_589_nm": 0.009, "abbe_number": 69, "onset_of_direct_absorption_at_1_per_μm_eV": 5.37, "onset_above_band_gap_eV": 0.36, "onset_of_direct_absorption_at_10_per_μm_eV": 7.69, "direct_absorption_at_589_nm_per_μm": 0, "efficiency_of_an_ideal_solar_cell_0.5_μm_thick_by_direct_absorption_percent": 0.0}, "ground_state": {"method": "r²SCAN", "program": "dft", "energy_above_hull_meV_per_atom": 0, "magnetic_order": "none"}, "notes_on_the_results": {"notes": ["Every transition is moved up by 1.44 eV, which makes the least direct gap 5.02 eV, as in HSE06. That is also its band gap, to within 0.02 eV.", "The transition across r²SCAN's least direct gap, at Γ, is forbidden or nearly so: its Kane energy 2|p|²/m is under 0.01 eV. The first transition at that point whose mean Kane energy is 1 eV or more lies 2.91 eV higher.", "Direct absorption that is under 1 per μm, but can still matter in a thick piece, begins at the least direct gap of 5.02 eV.", "Up to 12 eV, the mean ε₂, smoothed by 0.1 eV, has 9 peaks, of which the lowest in energy and the most prominent are 0.12 at 5.4 eV, 1.8 at 7.9 eV, 2.9 at 8.5 eV and 2.2 at 10.8 eV."]}, "run_times": {"this_property": ["HSE06 single point with band energies (24 atoms, 3×3×3 k-mesh, bands at 5 k-points): 37 s on 16 vCPUs (AMD EPYC).", "r²SCAN single point with independent-particle optics (24 atoms, 80 k-points, 189 bands, k·p interpolation between the k-points): 3.4 min on 4 vCPUs (Intel Xeon).", "r²SCAN single point with independent-particle optics (24 atoms, 80 k-points, 1 k-point for the optics, 56 empty bands): 87 s on 4 vCPUs (Intel Xeon).", "Together these used 29 vCPU-minutes."]}}